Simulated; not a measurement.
{"formula": "CaCu(SeO3)2", "space_group": "C2/c", "property": "relaxed structure and formation energy", "method": {"name": "r²SCAN", "program": "dft", "known_error": "On oxides and halides in our tests, it missed measured formation enthalpies by 0.07 eV per atom and volumes by 1% on average. Its competing phases and elements may have used any of our builds. Put on one zero, their energies agreed within 0.13 meV per atom in nine of ten, but about one magnetic run in fifty ended in another state."}, "notes": ["A learned potential took the relaxation's first steps, and DFT finished it. No distortion of lower symmetry was looked for, except any that an order of spins or orbitals brings, so the crystal may be unstable against one.", "The hull is built from a list of measured and predicted phases of these elements, in the same method. Most of those were relaxed by a learned potential and then loosely by DFT, which in a few left the potential's cell as it was.", "In our tests the cohesive energies of 22 transition metals missed by 0.4 eV per atom on average, and a compound carries its elements' errors in proportion.", "A label such as O1 counts that element's sites, in the structure's order.", "The formation energy is relative to fcc Ca, fcc Cu, trigonal Se and O₂ molecules.", "Our list of phases has no other structure of this formula, so none was compared.", "r²SCAN binds monovalent Cu in oxides too weakly against divalent Cu and the metal, by about 0.1 eV for each Cu atom in our test against measurement. So it makes Cu₂O unstable against CuO and Cu, though the real one is stable.", "Its gap is called direct or indirect in the zone of the magnetic cell, which is twice as large as the crystal's primitive cell and folds its bands.", "r²SCAN can choose the wrong magnetic order, or give one to a crystal that really has none."], "caution": "Some of these results are doubtful; see the notes after them.", "values": {"formation_energy_eV_per_atom": -1.415, "energy_above_hull_meV_per_atom": 4, "cohesive_energy_eV_per_atom": 4.22, "band_gap_eV": 1.8, "gap_is_direct": false, "least_direct_gap_eV": 1.85, "density_g_per_cm3": 4.19, "volume_Å3_per_atom": 14.18, "magnetic_order": "antiferromagnetic", "kind_of_order_is_decided_in_this_method": true, "net_moment_μB_per_formula_unit": 0.0, "dimensions_of_bonding": 3, "is_polar": false, "nearest_neighbours_Å": {"Se–O": 1.66, "Cu–O": 1.93, "Ca–O": 2.43}, "neighbours": {"Ca": "8 O at 2.43 to 2.60 Å", "Cu": "4 O (2 at 1.93 and 2 at 1.95 Å) [CuO₄ square, angles 86 to 94°]", "Se": "3 O (1 at 1.66, 1 at 1.72 and 1 at 1.74 Å) [SeO₃ trigonal pyramid]", "O1": "1 Se at 1.72 Å, 1 Cu at 1.93 Å (Se–O–Cu 118°) and 1 Ca at 2.43 Å", "O2": "1 Se at 1.74 Å, 1 Cu at 1.95 Å (Se–O–Cu 116°) and 1 Ca at 2.60 Å", "O3": "1 Se at 1.66 Å and 2 Ca at 2.49 and 2.51 Å"}, "shortest_distances_of_other_pairs_Å": {"Ca–Cu": 3.56}, "lowest_mixture_of_other_formulas": [{"formula": "Ca2(Se2O5)(SeO3)", "space_group": "P-1", "share_of_atoms": 0.65, "formation_energy_eV_per_atom": -1.759, "structure_is_from": "the Materials Project"}, {"formula": "Cu2O(SeO3)", "space_group": "P2_1/c", "share_of_atoms": 0.35, "formation_energy_eV_per_atom": -0.788, "structure_is_from": "the Materials Project"}], "energy_above_that_mixture_meV_per_atom": 4}, "structure": {"cell": {"a": 7.808, "b": 5.124, "c": 14.175, "beta": 89.73}, "sites": [["Ca", "4e", 0, 0.0669, 0.25], ["Cu", "4a", 0, 0, 0], ["Se", "8f", 0.148, 0.4989, 0.0974], ["O", "8f", 0.0483, 0.2039, 0.6114], ["O", "8f", 0.0272, 0.2926, 0.4135], ["O", "8f", 0.2041, 0.428, 0.2076]], "relaxed_in": "r²SCAN", "before_relaxation": {"source": "a calculated one from the Open Quantum Materials Database", "space_group": "C2/c", "cell": {"a": 7.649, "b": 5.172, "c": 14.133, "beta": 90.23}, "sites": [["Ca", "4e", 0, 0.0664, 0.25], ["Cu", "4a", 0, 0, 0], ["Se", "8f", 0.1457, 0.4996, 0.0983], ["O", "8f", 0.0351, 0.2072, 0.6119], ["O", "8f", 0.0346, 0.2886, 0.4132], ["O", "8f", 0.2033, 0.4299, 0.2109]]}}, "notes_on_the_results": {"notes": ["Through its 8 O, Ca shares edges with 2 Cu and 2 Se, and corners with 4 Ca and 4 Se. Through its 4 O, Cu shares edges with 2 Ca, and corners with 4 Se. Through its 3 O, Se shares an edge with 1 Ca, and corners with 2 Ca and 2 Cu.", "Without a U, the gap in r²SCAN of a compound with moments on an open d shell can be several times too narrow."]}, "run_times": {"relaxation_and_ground_state": ["The learned potential PET-MAD, first guess at the structure, which DFT may not use (20 atoms): 18 s on 4 vCPUs (AMD EPYC).", "r²SCAN single point, 4 runs (20 atoms): from 7 s (30 k-points, light settings) to 25 s (30 k-points, spin-polarised) on 4 vCPUs (AMD EPYC), summing to 55 s.", "r²SCAN single point, 16 runs (spin-polarised): from 6 s (20 atoms, 50 k-points, light settings) to 2.0 min (80 atoms, 48 k-points) on 16 vCPUs (AMD EPYC), summing to 7.3 min.", "r²SCAN relaxation (20 atoms, 30 k-points, spin-polarised, 7 steps): 17 s on 16 vCPUs (AMD EPYC).", "r²SCAN single point with band energies, 2 runs (40 atoms, 96 k-points, spin-polarised): 1.9 min (bands at 51 k-points) and 2.6 min (bands at 77 k-points) on 16 vCPUs (AMD EPYC).", "Together these used 3.3 vCPU-hours."]}}